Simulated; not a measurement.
{"formula": "SrH4P2O6", "space_group": "P-1", "property": "Seebeck coefficient against doping and temperature", "of": {"carriers": "electrons"}, "method": {"name": "Boltzmann equation at a constant relaxation time, on HSE06's bands with spin–orbit coupling, as our own script fitted them to its levels and r²SCAN's", "program": "The DFT code and BoltzTraP2 26.3.1", "known_error": "In our only tests with gaps over 1 eV in r²SCAN, on three oxides and TiCoSb, whose gaps reach 2.2 eV, it fell short of all 14 measured coefficients, typically by a third."}, "notes": ["BoltzTraP2 interpolated the bands from 294 k-points that symmetry leaves distinct, and misses further points near the edges by about 2 meV.", "Each mass is that of one parabolic band with as many electrons and the same conductivity or Seebeck coefficient.", "The values without an axis are for grains of all orientations side by side. In so low a symmetry the axes are the conductivity's principal ones, which are found anew at each doping and temperature.", "While one sign of carrier conducts, the coefficient depends on how the relaxation time changes with energy, and not on its length. The second set of values has scattering in proportion to the density of states, which in doped crystals missed measurements by more, nearly always falling short, and sometimes had the wrong sign.", "Doping only moves the Fermi level in the static crystal's bands, which is crude at 10²¹ per cm³. Phonon drag and polarons are left out, and whether the crystal can be so doped or so heated isn't calculated.", "The remaining notes are on the crystal's structure and ground state.", "The gap in r²SCAN+rVV10 is typically 20 to 30% too narrow, by our tests."], "caution": "Some of these results are doubtful; see the notes after them.", "values": {"net_doping_per_cm3": [1e+18, 1e+19, 1e+20, 1e+21], "seebeck_coefficient_microvolt_per_K": {"300 K": [-684, -486, -292, -121], "600 K": [-767, -569, -371, -179], "900 K": [-798, -600, -402, -204]}, "seebeck_coefficient_with_scattering_by_density_of_states_microvolt_per_K": {"300 K": [-612, -414, -220, -66], "600 K": [-717, -518, -322, -144], "900 K": [-772, -574, -376, -187]}, "seebeck_coefficient_by_axis_microvolt_per_K": {"best conducting": {"300 K": [-666, -468, -275, -118], "600 K": [-762, -563, -366, -178], "900 K": [-796, -598, -400, -203]}, "second": {"300 K": [-680, -482, -287, -133], "600 K": [-787, -589, -391, -194], "900 K": [-814, -616, -417, -217]}, "third": {"300 K": [-735, -537, -337, -115], "600 K": [-754, -556, -358, -161], "900 K": [-782, -584, -385, -186]}}, "conductivity_over_relaxation_time_1e18_per_ohm_m_s": {"300 K": [0.012, 0.12, 1.1, 9.7], "600 K": [0.0087, 0.087, 0.86, 7.8], "900 K": [0.007, 0.07, 0.69, 6.4]}, "conductivity_over_relaxation_time_by_axis_1e18_per_ohm_m_s": {"best conducting": {"300 K": [0.018, 0.18, 1.8, 13], "600 K": [0.012, 0.12, 1.2, 11], "900 K": [0.0098, 0.097, 0.97, 8.9]}, "second": {"300 K": [0.0096, 0.096, 0.94, 8.2], "600 K": [0.0073, 0.073, 0.72, 6.9], "900 K": [0.0064, 0.064, 0.63, 6.0]}, "third": {"300 K": [0.0072, 0.073, 0.75, 7.5], "600 K": [0.0065, 0.065, 0.64, 5.5], "900 K": [0.0048, 0.048, 0.48, 4.3]}}, "fermi_level_above_the_conduction_band_bottom_eV": {"300 K": [-0.14, -0.08, -0.02, 0.06], "600 K": [-0.35, -0.23, -0.11, 0.03], "900 K": [-0.57, -0.39, -0.21, -0.02]}, "conductivity_mass_in_electron_masses": {"300 K": [2.4, 2.4, 2.5, 2.9], "600 K": [3.2, 3.2, 3.3, 3.6], "900 K": [4.0, 4.0, 4.1, 4.4]}, "seebeck_mass_in_electron_masses": {"300 K": [4.4, 4.4, 4.4, 4.6], "600 K": [4.2, 4.2, 4.1, 4.0], "900 K": [3.5, 3.5, 3.5, 3.3]}, "highest_power_factor_over_relaxation_time_1e10_W_per_m_K2_s": {"300 K": 15, "600 K": 25, "900 K": 27}, "doping_at_that_power_factor_per_cm3": {"300 K": 6e+20, "600 K": 1e+21, "900 K": 1e+21}, "seebeck_coefficient_at_that_power_factor_microvolt_per_K": {"300 K": -154, "600 K": -179, "900 K": -204}, "gap_of_these_bands_eV": 8.42}, "structure": {"cell": {"a": 5.801, "b": 7.171, "c": 7.777, "alpha": 96.42, "beta": 104.84, "gamma": 107.02}, "sites": [["Sr", "2i", 0.1649, 0.2872, 0.4588], ["H", "2i", 0.0895, 0.7305, 0.0809], ["H", "2i", 0.2668, 0.0328, 0.942], ["H", "2i", 0.3481, 0.6045, 0.9469], ["H", "2i", 0.4397, 0.0503, 0.7099], ["P", "2i", 0.1735, 0.7623, 0.2708], ["P", "2i", 0.4511, 0.7259, 0.8377], ["O", "2i", 0.0736, 0.5717, 0.3326], ["O", "2i", 0.0978, 0.928, 0.3506], ["O", "2i", 0.275, 0.1395, 0.0386], ["O", "2i", 0.2891, 0.8567, 0.7847], ["O", "2i", 0.4734, 0.82, 0.3193], ["O", "2i", 0.4862, 0.6018, 0.6842]], "relaxed_in": "r²SCAN+rVV10", "starting_structure": "a measured one from the Crystallography Open Database"}, "ground_state": {"method": "r²SCAN+rVV10", "program": "dft", "energy_above_hull_meV_per_atom": 5, "magnetic_order": "none"}, "notes_on_the_results": {"notes": ["The bands are r²SCAN's, corrected by a fit to HSE06's own levels at 40 k-points. Near the edges the fit misses a point that is left out of it by about 6 meV, on average.", "The bands have a gap of 8.42 eV, against a gap of 7.30 eV in r²SCAN with spin–orbit coupling.", "Within 0.3 eV of their bottom, the conduction bands have minima at the zone-boundary point k = (−0.5, 0.5, 0.5) (one valley), at a point near k = (0.12, −0.23, 0.35) (2 valleys, 0.02 eV higher) and at a point near k = (0.25, −0.4, 0.35) (2 valleys, 0.10 eV higher). Here k is in the reciprocal axes of the conventional cell. Valleys with a barrier of under 15 meV between them count as one.", "The highest power factor is sought among the dopings of 10¹⁷ to 10²¹ per cm³ that give the coefficient the carriers' own sign, and leave the Fermi level within 0.5 eV of the gap. At 600 and 900 K it is still rising at one of those limits."]}, "run_times": {"this_property": ["r²SCAN single point (26 atoms, 36 k-points): 18 s on 4 vCPUs (AMD EPYC).", "r²SCAN single point (26 atoms, 144 k-points): 14 s on 16 vCPUs (AMD EPYC).", "r²SCAN single point with band energies, 3 runs (26 atoms, 36 k-points): from 12 s (bands at 60 k-points) to 15 s (bands at 155 k-points) on 16 vCPUs (AMD EPYC), summing to 40 s.", "r²SCAN+SOC single point with band energies, 6 runs (26 atoms, 36 k-points): from 24 s (bands at 10 k-points) to 2.1 min (bands at 84 k-points) on 16 vCPUs (Intel Xeon), summing to 6.2 min.", "Gaussian-process model of a hybrid's correction to the bands, 3 runs: 2 to 3 s each on 4 vCPUs (AMD EPYC), summing to 7 s.", "HSE06+SOC single point with band energies, 2 runs (26 atoms, 18 k-points, light settings): 2.6 min (bands at 18 k-points) and 2.9 min (bands at 12 k-points) on 16 vCPUs (Intel Xeon).", "BoltzTraP2, band interpolation and Boltzmann transport (26 atoms, 18 bands, 294 irreducible k-points): 5 s on 4 vCPUs (AMD EPYC).", "BoltzTraP2, band interpolation and search for valleys (26 atoms, 18 bands, 294 irreducible k-points): 2 s on 4 vCPUs (AMD EPYC).", "Together these used 3.4 vCPU-hours."]}}